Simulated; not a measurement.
{"formula": "Tl3SbS3", "space_group": "R3m", "property": "point defect", "of": {"defect": "Br on S's site"}, "method": {"name": "DD-RSH-CAM supercell at one k-point, with the atoms held where r²SCAN+rVV10 left them after a search in PBEsol, and corrected for its size", "program": "VASP 6.6.1, with our DFT code for the band gap and the permittivities, and pydefect 0.10.1 for the correction", "known_error": "Seventeen donors' levels were 0.19 eV from measured ones on average, but the six deeper than 0.1 eV were 0.4 off and the worst 1.7."}, "notes": ["Charges from +3 to −3 were calculated, in a supercell of 56 atoms whose images lie 12.1 Å apart. There, at one mean-value k-point, away from Γ, VASP relaxed 23 defect structures with PBEsol, and then, with r²SCAN+rVV10, the best at each charge that the defect held. A relaxation stops, often at its first step in the second functional, once it is predicted to gain under 4 meV more in the first or 8 meV in the second, and that gain is counted. One that runs out of steps may have up to 50 meV left. The size correction (after Kumagai and Oba) uses a static permittivity of 18 to 24 by axis.", "VASP then ran DD-RSH-CAM on four of the defect's structures and on the perfect cell, with the atoms held. Those are the states that were stable in r²SCAN or might become so, and the hybrid hasn't tested any other charge. The valence-band top is the perfect cell's highest level, moved by r²SCAN's step from its k-point to the true top, and the gap of 2.0 eV is DD-RSH-CAM's by our DFT code. These values leave out spin–orbit coupling, which narrows the ground state's gap by 0.32 eV. DD-RSH-CAM's share of exact exchange falls from 100% at short range to 11% at long range, which is the inverse of the crystal's electronic permittivity, and is half way between at 0.4 Å.", "Only the nearest neighbours are listed, so longer bonds may be left out.", "The remaining notes are on the crystal's structure and ground state.", "The gap in r²SCAN+rVV10 is typically 20 to 30% too narrow, by our tests.", "With spin–orbit coupling a gap in r²SCAN+rVV10 is usually too narrow, so it needn't be nearer the real one than the gap without."], "values": {"host_band_gap_eV": 1.99, "stable_charges": [1, 0], "further_charges_may_be_stable": true, "transition_levels": [{"charges": "+1/0", "above_valence_band_eV": 1.62, "below_conduction_band_eV": 0.36}]}, "structure": {"cell": {"a": 9.525, "c": 7.39}, "sites": [["Tl", "9b", 0.128, 0.872, 0], ["Sb", "3a", 0, 0, 0.5694], ["S", "9b", 0.13, 0.87, 0.411]], "relaxed_in": "r²SCAN+rVV10", "starting_structure": "a calculated one from the Materials Project"}, "ground_state": {"method": "r²SCAN+rVV10", "program": "our DFT code", "energy_above_hull_meV_per_atom": 0, "magnetic_order": "none"}, "notes_on_the_results": {"notes": ["As the Fermi level rises through the gap, the defect's charge goes from +1 to 0. (+1/0) lies 1.62 eV above the valence-band top and 0.36 eV below the conduction-band bottom. No negative state was found to be stable in the gap (but no starting structure put a second electron into the first one's distortion).", "Counting from the valence-band top, the study from r²SCAN+rVV10's energies, in HSE06's gap of 1.9 eV, has (+1/0) at 1.52 eV. That puts (+1/0) 0.41 eV below HSE06's conduction-band bottom. That study's energy at a charge of 0 isn't plain r²SCAN's, whose self-interaction tends to spread a carrier. The trapped electron's energy is taken from its orbital, as calculated in the same structure without that carrier. Not all of that study's levels are settled.", "At a charge of +1, it has 1 Sb at 2.84 Å and 3 Tl at 3.21 to 3.28 Å, where S had 1 Sb at 2.44 Å and 3 Tl at 3.03 Å. At a charge of 0, with one unpaired electron and 57% of the atoms' spin on one Sb, it has 5 Tl at 3.16 to 3.41 Å, 2 Sb at 3.16 to 3.31 Å and 3 S at 3.74 to 3.85 Å, where S had 1 Sb at 2.44 Å, 5 Tl at 3.02 to 3.49 Å and 3 S at 3.84 Å, and lies 0.3 Å off the site.", "With self-interaction taken out, the study in r²SCAN traps an electron 0.41 eV from the conduction-band bottom, at a charge of 0. Methods can differ by half an eV or more on such a carrier, even on one structure."]}, "run_times": {"this_property": ["Our DFT code, r²SCAN DFPT permittivity and Born charges with their ground state (7 atoms, 100 k-points, further k-points of its own for the field's response): 13 s on 16 vCPUs (AMD EPYC).", "Our DFT code, RPA@r²SCAN dielectric matrix at one q-point with its ground state (7 atoms, 4 k-points, 807 empty bands, 150 eV screening cutoff): 27 s on 16 vCPUs (Intel Xeon).", "Our DFT code, DD-RSH-CAM single point (7 atoms, 54 k-points): 38 s on 16 vCPUs (Intel Xeon).", "Our DFT code, DD-RSH-CAM's screened stand-in single point with band energies (7 atoms, 54 k-points, bands at 2 k-points): 63 s on 16 vCPUs (Intel Xeon).", "Our DFT code, r²SCAN single point, 2 runs (7 atoms): 7 s (54 k-points) and 9 s (6×6×6 k-mesh) on 4 vCPUs (AMD EPYC).", "Our DFT code, r²SCAN single point with band energies, 3 runs (7 atoms, 54 k-points): from 7 s (bands at 12 k-points) to 13 s (bands at 62 k-points) on 4 vCPUs (AMD EPYC), summing to 32 s.", "Our DFT code, HSE06 single point with band energies (7 atoms, 54 k-points, bands at 2 k-points): 30 s on 16 vCPUs (AMD EPYC).", "Our DFT code, r²SCAN single point with band energies (7 atoms, 100 k-points, bands at 4 k-points): 7 s on 4 vCPUs (AMD EPYC).", "Our DFT code, r²SCAN DFPT Γ-point phonons, permittivity and Born charges with their ground state (7 atoms, 100 k-points, further k-points of its own for the field's response): 26 s on 16 vCPUs (AMD EPYC).", "pydefect, finite-size charge corrections, 35 runs: 2 to 3 s each on 4 vCPUs (AMD EPYC), summing to 80 s.", "Its runs, timed or not, include those on the perfect crystal, and the semilocal search for the defect's structures."]}}